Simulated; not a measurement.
{"formula": "Rb2KHoF6", "space_group": "P2_1/c", "property": "relaxed structure and formation energy", "method": {"name": "r²SCAN", "program": "our DFT code", "known_error": "On compounds of trivalent lanthanides with 4f in the core in our tests, it missed measured volumes by 1.5% and five formation enthalpies by 0.1 eV per atom on average. Its competing phases and elements may have used one too. Put on one zero, their energies agreed within 0.13 meV per atom in nine of ten, but about one magnetic run in fifty ended in another state."}, "notes": ["A learned potential took the relaxation's first steps, and DFT finished it. No distortion of lower symmetry was looked for, except any that an order of spins or orbitals brings, so the crystal may be unstable against one.", "The hull is built from a list of measured and predicted phases of these elements, in the same method. Most of those were relaxed by a learned potential and then loosely by DFT, which in a few left the potential's cell as it was.", "A label such as F1 counts that element's sites, in the structure's order.", "Our list of phases has no other structure of this formula, so none was compared.", "Ho is calculated as trivalent, with its 4f electrons held in the core, so their moment and levels are left out. Its PAW file is pslibrary's, regenerated with an added f projector that was set by agreement with VASP.", "Holding 4f in the core leaves false steps in formation energy from one lanthanide to the next. The energy above the hull mostly cancels these steps. A frozen 4f shell overstates the lanthanides' contraction. In our r²SCAN tests against measured cells, insulators' volumes were typically 2% too large with Pr or Nd and 1 to 2% too small with Dy to Tm, against 0.5% too large with Y, La or Lu.", "The gap in r²SCAN is usually too narrow, but the 4f levels that are left out, above all Pr's and Tb's, can really lie inside a wide gap, and make the real one narrower still."], "values": {"formation_energy_eV_per_atom": -3.6, "energy_above_hull_meV_per_atom": 0, "band_gap_eV": 7.33, "gap_is_direct": false, "least_direct_gap_eV": 7.37, "density_g_per_cm3": 4.14, "volume_Å3_per_atom": 19.59, "magnetic_order_without_4f_moments": "none", "dimensions_of_bonding": 3, "is_polar": false, "nearest_neighbours_Å": {"Ho–F": 2.16, "K–F": 2.59, "Rb–F": 2.8}, "neighbours": {"Rb": "8 F at 2.80 to 3.32 Å [1 more F at 3.76 Å]", "K": "6 F (4 at 2.59 and 2 at 2.62 Å) [KF₆ octahedron, angles 86 to 94°]", "Ho": "6 F at 2.16 Å [HoF₆ octahedron]", "F1": "1 Ho at 2.16 Å, 1 K at 2.59 Å and 3 Rb (1 at 2.83, 1 at 3.10 and 1 at 3.22 Å)", "F2": "1 Ho at 2.16 Å, 1 K at 2.62 Å and 3 Rb (1 at 2.82, 1 at 3.04 and 1 at 3.32 Å)", "F3": "1 Ho at 2.16 Å, 1 K at 2.59 Å and 2 Rb at 2.80 and 2.86 Å"}, "shortest_distances_of_other_pairs_Å": {"Rb–K": 3.78, "Rb–Ho": 3.8}, "lowest_mixture_of_other_formulas": [{"formula": "Rb3HoF6", "space_group": "P2_1/c", "share_of_atoms": 0.5, "formation_energy_eV_per_atom": -3.583, "structure_is_from": "Alexandria"}, {"formula": "K2HoF5", "space_group": "Pnma", "share_of_atoms": 0.4, "formation_energy_eV_per_atom": -3.798, "structure_is_from": "the Materials Project"}, {"formula": "RbF", "space_group": "Fm-3m", "share_of_atoms": 0.1, "formation_energy_eV_per_atom": -2.87, "structure_is_from": "the Materials Project"}], "energy_above_that_mixture_meV_per_atom": -2}, "structure": {"cell": {"a": 6.458, "b": 6.621, "c": 11.185, "beta": 124.97}, "sites": [["Rb", "4e", 0.2357, 0.0447, 0.7485], ["K", "2a", 0, 0, 0], ["Ho", "2d", 0.5, 0, 0.5], ["F", "4e", 0.1911, 0.1859, 0.4591], ["F", "4e", 0.2656, 0.7356, 0.4471], ["F", "4e", 0.3628, 0.0358, 0.2743]], "relaxed_in": "r²SCAN", "before_relaxation": {"source": "a calculated one from the Open Quantum Materials Database", "space_group": "P2_1/c", "cell": {"a": 6.311, "b": 6.429, "c": 10.951, "beta": 124.95}, "sites": [["Rb", "4e", 0.2394, 0.0441, 0.7492], ["K", "2a", 0, 0, 0], ["Ho", "2d", 0.5, 0, 0.5], ["F", "4e", 0.1807, 0.1843, 0.4584], ["F", "4e", 0.2723, 0.7234, 0.4517], ["F", "4e", 0.3565, 0.0296, 0.2696]]}}, "notes_on_the_results": {"notes": ["The formation energy is relative to bcc Rb, bcc K, hcp Ho (taken without spin, though weak 5d moments would lower it by about 20 meV per atom) and F₂ molecules.", "The relaxed crystal is itself among the listed phases, one built by analogy with a form of Rb₂KYF₆.", "No moments survive from a start with parallel spins.", "The band gap is indirect, from the zone-boundary point k = (0, 0.5, 0.5) to Γ. The least direct gap lies at Γ. Here k is in the reciprocal axes of the conventional cell."]}, "run_times": {"relaxation_and_ground_state": ["The learned potential PET-OMat, first guess at the structure, which DFT may not use (20 atoms): 10 s on 4 vCPUs (AMD EPYC).", "Our DFT code, r²SCAN single point (20 atoms, 24 k-points, spin-polarised): 19 s on 4 vCPUs (AMD EPYC).", "Our DFT code, r²SCAN single point (20 atoms, 96 k-points): 12 s on 16 vCPUs (AMD EPYC).", "Our DFT code, r²SCAN relaxation (20 atoms, 24 k-points, 5 steps): 8 s on 16 vCPUs (AMD EPYC).", "Our DFT code, r²SCAN single point with band energies, 2 runs (20 atoms, 24 k-points): 8 s (bands at 21 k-points) and 20 s (bands at 79 k-points) on 16 vCPUs (AMD EPYC).", "Together these used 15 vCPU-minutes."]}}